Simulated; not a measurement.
{"formula": "Mn(SCN)2", "space_group": "C2/m", "property": "altermagnetism and spin splitting", "method": {"name": "r²SCAN+rVV10", "program": "dft", "known_error": "Its classing of a given order agreed with a second analysis for all 137 antiferromagnets in our tests, so it is as sure as the calculated order and structure."}, "notes": ["The remaining notes are on the crystal's structure and ground state.", "Without a U, the gap in r²SCAN+rVV10 of a compound with moments on an open d shell can be several times too narrow.", "r²SCAN+rVV10 can choose the wrong magnetic order, or give one to a crystal that really has none."], "structure": {"cell": {"a": 10.653, "b": 3.846, "c": 6.11, "beta": 103.22}, "sites": [["Mn", "2a", 0, 0, 0], ["C", "4i", 0.2424, 0, 0.7802], ["N", "4i", 0.1419, 0, 0.8273], ["S", "4i", 0.3829, 0, 0.7162]], "relaxed_in": "r²SCAN+rVV10", "starting_structure": "a calculated one from the Open Quantum Materials Database"}, "values": {"is_altermagnet": false, "largest_spin_moment_within_a_sphere_μB": 3.93}, "measured": ["Measured: ordered moment 4.02 μB (for Mn, 1.5 K, neutron powder diffraction).", "Measured: ordered moment 4.02 μB (for Mn, at 1.5 K, by neutron diffraction, on a powder)."], "ground_state": {"method": "r²SCAN+rVV10", "program": "dft", "energy_above_hull_meV_per_atom": 268, "magnetic_order": "antiferromagnetic"}, "notes_on_the_results": {"notes": ["In the calculated order, spins are parallel out to 3.85 Å, and opposed in all of the Mn–Mn pairs at 5.66 Å and in none at 6.11 Å. The real crystal's pattern can be another.", "It isn't an altermagnet, since a translation takes one spin's atoms to the other's, which makes the two spins' bands the same at every k-point. None of the orders that were searched is one."]}}